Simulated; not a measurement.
{"conductor": "Au (fcc)", "boundary": "Σ33 (441)[1-10] symmetric tilt boundary", "disorientation_deg": 20.1, "series": ["The resistance of grain boundaries in Au (fcc): symmetric tilt about [1-10]", "The resistance of the Σ33 (441)[1-10] symmetric tilt boundary in cubic conductors"], "method": "Landauer transmission at zero bias between two semi-infinite perfect crystals, from plane-wave PAW DFT in our DFT code, in r²SCAN, PBEsol, LAK (the meta-GGA of Lebeda, Aschebrock and Kümmel) and PBEsol+SOC (with spin–orbit coupling), all on one structure. The junction's potential comes from a slab of 138 atoms, with about 15 Å or more of each crystal, k-points that span 38 Å or more, a Gaussian smearing of 0.1 eV and no search for lower electronic states. Each crystal's potential comes from a bulk run of its own. The plane waves fade out smoothly around 420 eV in r²SCAN, 330 eV in PBEsol, 570 eV in LAK and 330 eV in PBEsol+SOC. The conductance per area, G, is averaged over the electrons' energies at 300 K, with the atoms at rest, and is summed over 661 inequivalent k-points in r²SCAN, which the program refined. With G₁ and G₂ the perfect crystals' ballistic conductances, the specific resistance is 1/G − (1/G₁ + 1/G₂)/2, a formula that takes the arriving electrons' directions to be randomised. 1 fΩ m² is 10⁻¹⁵ Ω m². In r²SCAN, PBEsol, LAK and PBEsol+SOC we left out the program's second self-consistent run, at 300 K and on refined k-points.", "structure_found_by": "The clean boundary is flat, ordered and at 0 K. 1,224 trials on interatomic potentials, ranked by the learned potential PET-MAD, proposed its forms. r²SCAN relaxed the best in a periodic bicrystal, whose boundaries are about 14 Å apart, and this is the lowest that ended soundly, or the simplest that ties with it. It was then set between two perfect crystals at r²SCAN's lattice, which were held at the offset of that bicrystal's grains, and r²SCAN relaxed the 20 Å between them again, in a slab with about 7 Å or more of each.", "tests": "On 15 ordered grain boundaries in 11 conductors, 25 Å of each crystal in the slab changed the resistance by at most 0.5%. Relaxing a region about 10 Å thicker around each of those boundaries changed its resistance by at most 2%. As a second code, SIESTA with TBtrans repeated 200 of our smaller ordered boundaries in PBEsol, on the same structures and by the same formula. Of those, 95 had a guest, and 183 were drawn at random. It gave no result on 2 more. Our DFT code's whole resistance differed from SIESTA's by a median 1.3%, and by at most 20%.", "lab_check": "This method missed its lab check. As a share of what measured polycrystals show for each boundary crossed, which is itself uncertain by up to twofold, the median resistance of clean coincidence boundaries was about 90% in Al, 20% in Cu and 20% in Ni. Against less certain measurements it was about 50% in Au and 80% in Mo. Aluminium's coherent twin resisted 9 times as much as in its one measurement, in each of two programs. Earlier studies by this method missed too, as real boundaries in bulk metals resisted more than the calculated ones.", "results": {"r²SCAN": {"specific_resistance_fOhm_m2": 0.186, "conductance_per_fOhm_m2": 0.7675, "perfect_crystal's_ballistic_conductance_per_fOhm_m2": 0.895, "percent_of_channels_reflected": 14.2, "program's_estimate_of_the_k_sum's_error_in_the_conductance_percent": 0.3}, "PBEsol": {"specific_resistance_fOhm_m2": 0.194, "conductance_per_fOhm_m2": 0.7602, "perfect_crystal's_ballistic_conductance_per_fOhm_m2": 0.892, "percent_of_channels_reflected": 14.7, "program's_estimate_of_the_k_sum's_error_in_the_conductance_percent": 0.4}, "LAK": {"specific_resistance_fOhm_m2": 0.179, "conductance_per_fOhm_m2": 0.7729, "perfect_crystal's_ballistic_conductance_per_fOhm_m2": 0.897, "percent_of_channels_reflected": 13.8, "program's_estimate_of_the_k_sum's_error_in_the_conductance_percent": 0.4}, "PBEsol+SOC": {"specific_resistance_fOhm_m2": 0.212, "conductance_per_fOhm_m2": 0.7485, "perfect_crystal's_ballistic_conductance_per_fOhm_m2": 0.89, "percent_of_channels_reflected": 15.9, "program's_estimate_of_the_k_sum's_error_in_the_conductance_percent": 0.5}}, "range_across_methods_as_percent_of_their_mean": 17.2, "resistivity_that_one_such_boundary_across_a_line_every_10_nm_would_add_uOhm_cm": {"r²SCAN": 1.86, "PBEsol": 1.94, "LAK": 1.79, "PBEsol+SOC": 2.12}, "copper_calculated_likewise": {"boundary": "Σ33 (441)[1-10] symmetric tilt boundary", "specific_resistance_fOhm_m2": {"r²SCAN": 0.216, "PBEsol": 0.214, "LAK": 0.224}, "this_boundary's_over_that": {"r²SCAN": 0.86, "PBEsol": 0.91, "LAK": 0.8}}, "the_boundary": {"about": "In r²SCAN, for the clean boundary in the periodic bicrystal. A bond joins atoms within 3.52 Å. An atom is disturbed if its neighbours lie, as a root mean square, over a tenth of the shortest bond from their places in either grain.", "lattice_constants_A": [4.124, 4.124, 4.124], "energy_J_m2": 0.364, "excess_volume_A3_per_A2": 0.33, "repeat's_area_A2": 48.9, "the_boundary's_plane_is": "a glide plane", "disturbed_atoms_per_nm2": 24.6, "net_bonds_missing_per_nm2": 12.3, "shortest_distances_A": {"bicrystal": {"Au–Au": 2.68}, "bulk": {"Au–Au": 2.92}}}, "its_electrons": {"method": "r²SCAN", "percent_reflected_at_0.15_eV_below_the_Fermi_level_at_it_and_0.15_eV_above": [13, 14, 15], "least_and_most_Bader_charge_e": {"between_the_crystals": {"Au": [-0.03, 0.01]}, "in_the_lower_crystal": {"Au": 0.0}}}, "structure": {"repeat_in_the_plane_A": [[2.9164, 0.0, 0.0], [0.0, 16.7537, 0.0]], "lower_crystal": {"fills_the_heights_below_A": 4.114, "vectors_A": [[-2.9164, 0.0, 0.0], [0.0, -16.7537, 0.0], [1.4582, 6.3461, 0.359]], "atoms_A": [["Au", 0.729, 9.392, 6.806]]}, "atoms_between_A": [["Au", 2.187, 15.228, 4.292], ["Au", 0.729, 4.827, 4.648], ["Au", 2.187, 11.176, 5.005], ["Au", 0.729, 0.756, 5.362], ["Au", 2.187, 7.12, 5.727], ["Au", 0.729, 13.466, 6.097], ["Au", 2.187, 3.033, 6.435], ["Au", 0.729, 9.409, 6.81], ["Au", 2.187, 15.752, 7.169], ["Au", 0.729, 5.341, 7.502], ["Au", 2.187, 11.676, 7.862], ["Au", 0.729, 1.246, 8.262], ["Au", 2.187, 7.659, 8.593], ["Au", 0.729, 14.021, 8.97], ["Au", 2.187, 3.497, 9.253], ["Au", 0.729, 9.879, 9.754], ["Au", 2.187, 16.307, 10.1], ["Au", 0.729, 5.887, 10.321], ["Au", 2.187, 12.162, 10.631], ["Au", 0.729, 1.684, 11.333], ["Au", 2.187, 8.11, 11.554], ["Au", 0.729, 14.586, 11.836], ["Au", 2.187, 4.014, 11.955], ["Au", 0.729, 10.206, 12.835], ["Au", 2.187, 0.057, 13.258], ["Au", 0.729, 6.283, 13.236], ["Au", 2.187, 12.557, 13.311], ["Au", 2.187, 4.18, 14.632], ["Au", 0.729, 14.658, 14.71], ["Au", 2.187, 8.439, 14.672], ["Au", 0.729, 1.826, 15.093], ["Au", 2.187, 12.388, 15.987], ["Au", 0.729, 6.208, 16.109], ["Au", 2.187, 16.489, 16.382], ["Au", 0.729, 10.057, 16.606], ["Au", 2.187, 3.784, 17.311], ["Au", 0.729, 14.263, 17.624], ["Au", 2.187, 7.929, 17.842], ["Au", 0.729, 1.5, 18.188], ["Au", 2.187, 11.876, 18.689], ["Au", 0.729, 5.644, 18.973], ["Au", 2.187, 16.036, 19.345], ["Au", 0.729, 9.623, 19.677], ["Au", 2.187, 3.297, 20.078], ["Au", 0.729, 13.718, 20.444], ["Au", 2.187, 7.375, 20.774], ["Au", 0.729, 1.03, 21.134], ["Au", 2.187, 11.41, 21.506], ["Au", 0.729, 5.088, 21.845], ["Au", 2.187, 15.497, 22.214], ["Au", 0.729, 9.133, 22.577], ["Au", 2.187, 2.8, 22.935], ["Au", 0.729, 13.202, 23.298], ["Au", 2.187, 6.852, 23.65]], "upper_crystal": {"fills_the_heights_above_A": 23.829, "vectors_A": [[2.9164, 0.0, 0.0], [0.0, 16.7537, 0.0], [-1.4582, -6.3461, 0.359]], "atoms_A": [["Au", 2.187, 7.361, 20.778]]}}, "run_times": ["r²SCAN relaxation between two leads, in our DFT code (93 atoms): 144 s on 32 vCPUs (AMD EPYC).", "r²SCAN transmission in our DFT code (138 atoms): 2,330 s on 32 vCPUs (AMD EPYC 9755).", "PBEsol transmission in our DFT code (138 atoms): 1,446 s on 32 vCPUs (AMD EPYC 9755).", "LAK transmission in our DFT code (138 atoms): 3,226 s on 32 vCPUs (AMD EPYC 9755).", "PBEsol+SOC transmission in our DFT code (138 atoms): 514 s on one H100."]}